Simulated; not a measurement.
{"formula": "C14H20CoSi2", "space_group": "P2_1", "property": "relaxed structure and formation energy", "method": {"name": "r²SCAN+rVV10", "program": "dft", "known_error": "On molecular and organic crystals with hydrogen in our tests, none with a Hubbard U, it put 14 formation energies 0.1 eV per atom below their measured enthalpies, and made volumes 5% too small, on average. Its competing phases and elements may have used any of our builds. Put on one zero, their energies agreed within 0.13 meV per atom in nine of ten, but about one magnetic run in fifty ended in another state."}, "notes": ["The hull is built from a list of measured and predicted phases of these elements, in the same method. Most of those were relaxed by a learned potential and then loosely by DFT, which in a few left the potential's cell as it was.", "In our tests the cohesive energies of 22 transition metals missed by 0.4 eV per atom on average, and a compound carries its elements' errors in proportion.", "The formation energy leaves out zero-point energy, which matters with so much hydrogen.", "The cohesive energy is relative to free atoms, and not to free molecules.", "An organic compound can lie far above the hull and still keep, since its bonds change only over high barriers.", "The groups are judged by their atoms' distances, and leave out bonds to metals.", "A label such as Si1 counts that element's sites, in the structure's order.", "Our list of phases has no other structure of this formula, so none was compared.", "Without a U, the gap in r²SCAN+rVV10 of a compound with moments on an open d shell can be several times too narrow.", "r²SCAN+rVV10 can choose the wrong magnetic order, or give one to a crystal that really has none."], "caution": "Some of these results are doubtful; see the notes after them.", "values": {"formation_energy_eV_per_atom": -0.049, "energy_above_hull_meV_per_atom": 170, "cohesive_energy_eV_per_atom": 4.62, "band_gap_eV": 0.82, "gap_is_direct": true, "least_direct_gap_eV": 0.82, "density_g_per_cm3": 1.45, "volume_Å3_per_atom": 9.39, "magnetic_order": "ferromagnetic", "kind_of_order_is_decided_in_this_method": false, "net_moment_μB_per_formula_unit": 1.0, "covalent_groups_of_non_metals_per_formula_unit": {"C14H20Si2": 1}, "dimensions_of_bonding": 0, "is_polar": true, "nearest_neighbours_Å": {"C–H": 1.08, "C–C": 1.41, "Si–C": 1.87, "Co–C": 2.04}, "neighbours": {"Co": "10 C at 2.04 to 2.14 Å", "Si1 and Si2": "3 C at 1.87 to 1.88 Å and 1 Si at 2.38 Å [SiC₃, with angles of 108, 109 and 110°]", "C1, C2, C4, C6, C8, C9, C13 and C14": "1 H at 1.08 Å, 2 C at 1.41 to 1.44 Å (C–C–C 107 to 110°) and 1 Co at 2.04 to 2.08 Å", "C3, C7, C10 and C11": "3 H at 1.09 Å and 1 Si at 1.87 to 1.88 Å", "C5 and C12": "2 C at 1.43 Å (105° apart), 1 Si at 1.87 Å and 1 Co at 2.14 Å", "H1, H2, H3, H4, H5, H6, H7, H8, H9, H10, H11, H12, H13, H14, H15, H16, H17, H18, H19 and H20": "1 C at 1.08 to 1.09 Å"}, "shortest_distances_of_other_pairs_Å": {"Co–Si": 3.36}, "lowest_mixture_of_other_formulas": [{"formula": "CH4", "space_group": "I-43m", "share_of_atoms": 0.676, "formation_energy_eV_per_atom": -0.258, "structure_is_from": "the Materials Project"}, {"formula": "C", "share_of_atoms": 0.216}, {"formula": "SiC", "space_group": "P6_3mc", "share_of_atoms": 0.054, "formation_energy_eV_per_atom": -0.324, "structure_is_from": "the Materials Project"}, {"formula": "CoSi", "space_group": "P2_13", "share_of_atoms": 0.054, "formation_energy_eV_per_atom": -0.504, "structure_is_from": "the Materials Project"}], "energy_above_that_mixture_meV_per_atom": 170}, "structure": {"cell": {"a": 8.122, "b": 10.163, "c": 8.414, "beta": 89.96}, "sites": [["Co", "2a", 0.2085, -0.0001, 0.0923], ["Si", "2a", 0.1965, 0.0798, 0.7041], ["Si", "2a", 0.4081, 0.9228, 0.755], ["C", "2a", 0.0134, 0.5237, 0.0199], ["C", "2a", 0.0309, 0.5598, 0.8556], ["C", "2a", 0.0397, 0.0057, 0.567], ["C", "2a", 0.08, 0.164, 0.1739], ["C", "2a", 0.1005, 0.1101, 0.9027], ["C", "2a", 0.1658, 0.1907, 0.0275], ["C", "2a", 0.2695, 0.2403, 0.6202], ["C", "2a", 0.2795, 0.8093, 0.0504], ["C", "2a", 0.2797, 0.8334, 0.2187], ["C", "2a", 0.3619, 0.7628, 0.6519], ["C", "2a", 0.3803, 0.4813, 0.2993], ["C", "2a", 0.3986, 0.8919, 0.9738], ["C", "2a", 0.3914, 0.9369, 0.2481], ["C", "2a", 0.4591, 0.9764, 0.0972], ["H", "2a", 0.0093, 0.4139, 0.3849], ["H", "2a", 0.0644, 0.5721, 0.4528], ["H", "2a", 0.0788, 0.4439, 0.0765], ["H", "2a", 0.0954, 0.9836, 0.4516], ["H", "2a", 0.1112, 0.5128, 0.7703], ["H", "2a", 0.1017, 0.211, 0.2872], ["H", "2a", 0.1653, 0.3073, 0.6039], ["H", "2a", 0.201, 0.7385, -0.0084], ["H", "2a", 0.2035, 0.7831, 0.3046], ["H", "2a", 0.2381, 0.728, 0.6806], ["H", "2a", 0.2638, 0.2622, 0.0138], ["H", "2a", 0.2897, 0.4037, 0.278], ["H", "2a", 0.329, 0.2268, 0.5049], ["H", "2a", 0.3586, 0.2883, 0.6983], ["H", "2a", 0.3447, 0.5671, 0.2289], ["H", "2a", 0.3713, 0.7723, 0.5231], ["H", "2a", 0.3716, 0.5088, 0.4246], ["H", "2a", 0.419, 0.9808, 0.362], ["H", "2a", 0.4495, 0.6874, 0.6898], ["H", "2a", 0.4548, 0.5566, 0.9198]], "relaxed_in": "r²SCAN+rVV10", "before_relaxation": {"source": "a measured one from the Crystallography Open Database", "space_group": "P2_1", "cell": {"a": 8.259, "b": 10.313, "c": 8.572, "beta": 90.38}, "sites": [["Co", "2a", 0.2114, 0, 0.0919], ["Si", "2a", 0.1933, 0.0751, 0.7098], ["Si", "2a", 0.4013, 0.9214, 0.7593], ["C", "2a", 0.0118, 0.525, 0.0171], ["C", "2a", 0.0246, 0.5634, 0.8557], ["C", "2a", 0.036, 0.0052, 0.5754], ["C", "2a", 0.0849, 0.1652, 0.1695], ["C", "2a", 0.1012, 0.1075, 0.9053], ["C", "2a", 0.1672, 0.1897, 0.0243], ["C", "2a", 0.2686, 0.2319, 0.6272], ["C", "2a", 0.2801, 0.8098, 0.0521], ["C", "2a", 0.285, 0.8347, 0.2172], ["C", "2a", 0.3598, 0.7637, 0.6575], ["C", "2a", 0.3926, 0.4824, 0.2941], ["C", "2a", 0.3949, 0.8911, 0.9749], ["C", "2a", 0.3962, 0.9354, 0.2436], ["C", "2a", 0.4603, 0.9736, 0.0946], ["H", "2a", 0.0021, 0.4223, 0.3828], ["H", "2a", 0.0554, 0.5655, 0.4334], ["H", "2a", 0.0695, 0.4555, 0.0645], ["H", "2a", 0.0831, 0.9913, 0.4721], ["H", "2a", 0.0945, 0.5263, 0.7803], ["H", "2a", 0.1019, 0.2101, 0.265], ["H", "2a", 0.178, 0.2926, 0.6161], ["H", "2a", 0.2112, 0.7487, 0.0019], ["H", "2a", 0.2239, 0.7909, 0.2945], ["H", "2a", 0.2513, 0.7331, 0.6847], ["H", "2a", 0.2519, 0.2509, 0.0101], ["H", "2a", 0.3123, 0.4142, 0.275], ["H", "2a", 0.3168, 0.2161, 0.5248], ["H", "2a", 0.3504, 0.2689, 0.6976], ["H", "2a", 0.3661, 0.5586, 0.2306], ["H", "2a", 0.3662, 0.7764, 0.5444], ["H", "2a", 0.3918, 0.5063, 0.4048], ["H", "2a", 0.4242, 0.9718, 0.342], ["H", "2a", 0.4404, 0.6993, 0.6902], ["H", "2a", 0.4657, 0.5427, 0.9219]]}}, "measured": ["Measured at 99 K: a = 8.259 Å, b = 10.313 Å, c = 8.572 Å and β = 90.38° (Braunschweig et al., Organometallics, 2008; COD 4071771). The relaxed volume is 4.9% smaller. In the measured cell, the relaxed fractional coordinates put every atom but H within 0.12 Å of its measured place, and every H within 0.24 Å. A measured place of H is often rough, above all where it was found with X-rays, which hardly see H and put it too near the atom that it is bonded to."], "notes_on_the_results": {"notes": ["DFT reaches this structure both by itself and after a learned potential has taken the relaxation's first steps. No distortion of lower symmetry was looked for, except any that an order of spins or orbitals brings, so the crystal may be unstable against one.", "The lowest orders that were compared lie within 1 meV per magnetic atom of each other, so in this method the crystal would order only below about 10 K, if at all, unless other pairs of spins couple more strongly.", "Through its 10 C, Co shares corners with 2 Si. Through its 3 C, each Si shares a corner with 1 Co.", "The strongest bonds, judged by their lengths, form separate CoSi₂C₁₄H₂₀ groups, and the shortest contact between those is H–H at 2.29 Å. Between atoms other than H it is C–C at 3.58 Å.", "The formation energy is relative to ferromagnetic fcc Co (lower in r²SCAN+rVV10 than its usual form), diamond Si, graphite and H₂ molecules.", "The magnetic order is undecided, since the lowest states are too close to rank with confidence.", "The gap depends on the order: in r²SCAN+rVV10 and on the same k-points, another state, with opposed spins and no net moment, has a gap that is 0.08 eV wider.", "The band gap is direct, at Γ. Both edges of the gap belong to the majority spin."]}, "run_times": {"relaxation_and_ground_state": ["The learned potential PET-OMat, first guess at the structure, which DFT may not use (74 atoms): 35 s on 4 vCPUs (Intel Xeon).", "r²SCAN+rVV10 single point, 18 runs: from 14 s (74 atoms, 3×3×3 k-mesh, light settings) to 1.8 min (74 atoms, 64 k-points, spin-polarised) on 16 vCPUs, summing to 10 min.", "r²SCAN+rVV10 relaxation, 5 runs (74 atoms, spin-polarised): from 44 s (36 k-points, 2 steps) to 96 s (24 k-points, 13 steps) on 16 vCPUs (AMD EPYC), summing to 6.0 min.", "r²SCAN+rVV10 single point with band energies, 2 runs (74 atoms, 60 k-points, spin-polarised): 1.7 min (bands at 25 k-points) and 1.9 min (bands at 74 k-points) on 16 vCPUs.", "Together these used 5.3 vCPU-hours."]}}